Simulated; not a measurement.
{"material": "amorphous SiO₂/largely crystalline HfO₂ with an oxide layer of 75% Pr and 25% Sr", "family": "dipole layers between amorphous silica and largely crystalline hafnia", "design": {"dopant": "Sr", "codopant": "Pr", "share": 75}, "added_cations_1e14_per_cm2": {"Pr": 5.44, "Sr": 1.81}, "method": "Learned potentials made this structure. NEP89 quenched the two films, and PET-MAD relaxed them, and then, with every mass set to 25 u, melted the middle of the stack at 5000 K, held it at 3200 K for 4.5 ps, cooled it to 1400 K in 9 ps and then to 100 K, and relaxed it. r²SCAN in our DFT code at 500 eV (PAW, Γ point, dipole correction) then relaxed it for up to 12 steps, towards 0.12 eV/Å. Atoms tagged 0 stayed where the potentials put them, and those tagged 2 moved as one body. The undoped stacks' and crystalline oxides' values were calculated beforehand in our DFT code, with the same PAW files. A threshold shift is the vacuum step of a blank, which is the same stack with a layer of HfO₂, less this stack's. The learned potential is poor for open 4f shells, so it melted La in place of Pr, and only the DFT relaxation tells the two apart. There Pr is trivalent, with its 4f electrons held in the core, so their levels are left out of the gap.", "check_against_measurements": "This method missed its check: for six elements, differences between mean shifts were 0.32 V off, where 0.25 was allowed and predicting no change gives 0.44. That supports a large change's direction, and not its size. The other quantities are unchecked. No measured shift was compared for Pr. Measured with Sr alone, in other stacks: the most negative of five caps of unknown dose (Kirsch et al., Applied Physics Letters, 2008), whose shifts were 0.25 to 0.6 V in size (Sivasubramani et al., VLSI Symposium 2007).", "limits": "There is no silicon channel, gate metal or fixed charge, and the layer was put at the interface by hand. The potentials have no explicit long-range electrostatics. PET-MAD's energies favour large dipoles more than r²SCAN's do, so it probably exaggerates differences between layers. The slab's free faces can set its gap. The melt's height is fixed by an assumed volume for each oxide, which the added thickness mostly repeats.", "note": "This is one small glass. Its step scatters from glass to glass by 0.6 to 1.2 V, depending on the layer, so only the mean of many is a prediction. A state's shares are as our DFT code divides it among the atoms, and another division would give other shares.", "caution": "Some of these results are doubtful; see the notes after them.", "zero_of_the_shifts": "The blank only adds HfO₂ to HfO₂, which should shift nothing, yet its vacuum step lies 0.26 ± 0.05 V from that of the stack with no layer, for an unknown cause. So the zero of these shifts is unsure by about that much, and those from the blank were mostly more negative than the measured ones.", "threshold_shift_of_all_cells_V": {"mean": -0.801, "standard_error": 0.067, "cells": 128, "mean_from_the_stack_with_no_layer": -0.536}, "r2SCAN": {"vacuum_step_hafnia_less_silica_eV": -0.442, "slab_gap_eV": 3.885, "highest_filled_state_shares": {"Si": 0.0, "O": 0.95, "Hf": 0.05, "Sr": 0.0, "Pr": 0.0}, "lowest_empty_state_shares": {"Si": 0.01, "O": 0.45, "Hf": 0.5, "Sr": 0.0, "Pr": 0.03}, "threshold_shift_V": -1.49, "largest_force_left_eV_per_angstrom": 0.12, "dopants": {"Pr": {"effective_coordination_number": 5.22, "oxygen_bond_angstrom": 2.414, "share_of_its_oxygens_on_Si": 0.46, "share_of_its_oxygens_on_Hf": 0.62}, "Sr": {"effective_coordination_number": 5.72, "oxygen_bond_angstrom": 2.505, "share_of_its_oxygens_on_Si": 0.92, "share_of_its_oxygens_on_Hf": 0.17}}, "Si_O_Si_bridges": 38, "oxygens_on_one_Si": 20, "O_O_bonds": 0}, "structure_from_the_learned_potentials": {"cell_angstrom": [10.5, 10.5, 29.0], "elements": "Si O O O O Si Si O O O Si O Si O O Si Si O Si Si O O O O O O O Si O O Si O O O O O O O Si O Si Si O O Si O Si O O O O Si O O O O Si O O O Si O O Si O O Si O O Si Si Si O Hf Hf O O O O O O O O Hf O Hf O O O O O Hf O Hf O Hf O O O O O Hf Hf O O Hf Hf O O O O O Hf Hf O O O O Hf Hf O O O O Hf Hf O O O O Hf Hf O O Hf Hf O Hf Hf O O O Hf O O O O Sr O O Pr Pr O O Pr Pr Pr O Pr O O Sr O", "tags": "0000010110110111001010101011001011000011011001010110110111100001101001002212221211111122212121211221211122121112221111221221121112222221122122111111111111111111111", "positions_angstrom": [[2.89, 8.423, 5.673], [7.888, 6.806, 6.021], [8.286, 2.009, 6.999], [9.665, 8.575, 5.525], [4.387, 8.602, 5.097], [2.274, 3.124, 14.386], [6.776, 9.222, 8.554], [2.518, 5.548, 10.2], [4.306, 3.778, 9.445], [8.072, 8.752, 7.69], [1.975, 1.783, 11.76], [9.696, 4.57, 10.711], [1.938, 3.24, 6.74], [7.09, 0.15, 9.193], [0.798, 8.47, 12.118], [9.071, 5.757, 9.836], [1.843, 8.073, 8.214], [3.144, 2.26, 6.26], [0.345, 8.429, 10.589], [1.388, 6.0, 6.215], [6.588, 3.703, 15.526], [4.971, 0.527, 5.508], [9.812, 7.062, 14.02], [1.742, 9.541, 5.315], [6.286, 0.034, 11.831], [8.966, 5.626, 8.209], [10.069, 7.055, 10.206], [4.496, 6.219, 18.737], [0.643, 9.047, 7.673], [0.4, 2.81, 6.436], [9.971, 0.763, 10.0], [2.182, 4.626, 5.977], [6.4, 8.286, 9.834], [10.238, 3.885, 18.0], [7.006, 9.18, 5.262], [5.868, 2.868, 5.952], [1.496, 6.551, 7.746], [10.315, 5.756, 5.917], [7.965, 2.873, 15.151], [7.56, 6.057, 10.382], [8.16, 8.385, 6.096], [6.982, 0.832, 10.646], [1.924, 2.404, 15.798], [10.125, 0.452, 6.045], [8.85, 5.644, 6.586], [6.079, 2.181, 10.455], [0.329, 9.528, 6.135], [1.84, 8.384, 9.804], [4.987, 1.571, 8.011], [8.59, 1.307, 10.753], [5.284, 6.088, 20.151], [9.874, 1.693, 7.017], [0.583, 1.264, 11.064], [7.887, 7.857, 12.222], [2.157, 7.042, 5.237], [5.404, 7.011, 11.872], [6.81, 7.293, 11.109], [2.304, 3.138, 10.955], [2.597, 9.861, 17.513], [5.635, 9.435, 7.427], [4.702, 1.822, 6.419], [6.578, 3.609, 8.313], [3.113, 8.473, 7.29], [8.172, 7.452, 13.804], [9.938, 9.658, 10.081], [1.97, 3.516, 8.325], [2.736, 4.082, 9.669], [10.328, 1.296, 8.502], [8.047, 4.34, 6.122], [5.452, 2.751, 9.069], [7.188, 3.207, 6.844], [5.518, 9.542, 5.814], [3.433, 2.102, 22.075], [10.432, 0.631, 23.468], [3.481, 9.87, 19.735], [6.929, 2.101, 22.079], [5.178, 4.589, 23.845], [5.184, 7.03, 23.896], [0.397, 6.445, 18.665], [5.185, 9.838, 23.841], [5.145, 0.087, 18.583], [5.823, 0.755, 16.026], [3.952, 2.5, 17.754], [8.972, 2.33, 18.42], [3.82, 7.606, 18.164], [10.381, 4.797, 19.801], [10.43, 4.629, 21.888], [10.427, 7.353, 22.083], [10.438, 9.88, 21.884], [7.581, 0.874, 18.828], [1.685, 9.836, 23.839], [6.812, 5.628, 16.069], [3.43, 4.63, 21.889], [3.4, 3.324, 19.578], [10.431, 2.104, 22.082], [8.865, 7.496, 18.514], [1.507, 3.601, 20.22], [3.431, 7.35, 22.085], [8.679, 4.589, 23.843], [5.146, 6.649, 15.508], [6.935, 7.349, 22.076], [1.998, 1.259, 17.505], [1.596, 7.996, 18.001], [3.319, 5.096, 18.66], [1.685, 1.777, 23.891], [3.434, 0.631, 23.466], [5.853, 1.778, 17.7], [8.677, 7.033, 23.903], [8.502, 8.587, 20.187], [3.844, 3.162, 13.962], [8.849, 3.337, 20.211], [3.437, 9.875, 21.884], [6.931, 5.883, 23.472], [8.679, 3.219, 22.37], [5.286, 3.228, 20.21], [8.368, 1.946, 16.434], [5.155, 8.83, 20.309], [1.935, 8.63, 19.946], [6.93, 0.633, 23.47], [8.68, 8.469, 22.368], [9.199, 3.863, 14.803], [1.678, 4.585, 23.844], [8.685, 9.842, 23.836], [7.118, 3.401, 18.218], [1.017, 8.146, 14.22], [1.68, 8.466, 22.367], [10.226, 8.757, 17.702], [8.546, 6.265, 16.833], [7.243, 8.644, 17.896], [5.179, 1.782, 23.898], [5.18, 3.221, 22.37], [5.184, 8.467, 22.369], [1.675, 7.028, 23.897], [6.932, 9.879, 21.887], [10.426, 5.881, 23.473], [6.772, 4.749, 19.761], [7.328, 6.1, 14.127], [1.682, 3.219, 22.368], [3.428, 5.881, 23.475], [8.506, 5.835, 19.669], [8.679, 1.782, 23.897], [6.932, 4.627, 21.888], [6.872, 9.678, 19.673], [0.415, 9.831, 14.879], [1.39, 2.326, 13.208], [5.848, 5.707, 17.888], [2.651, 1.245, 19.467], [9.415, 2.911, 12.453], [1.486, 7.286, 16.036], [1.772, 4.679, 14.297], [3.902, 8.967, 12.001], [5.086, 8.952, 16.284], [4.485, 9.618, 14.103], [7.769, 8.647, 14.823], [4.36, 5.699, 13.64], [0.137, 5.212, 16.102], [9.054, 10.1, 16.138], [2.778, 7.317, 13.344], [5.345, 1.249, 13.724], [0.074, 1.144, 17.863], [3.144, 0.722, 11.927], [1.044, 5.669, 11.943], [7.675, 1.93, 13.869]]}, "structure_after_r2SCAN": {"cell_angstrom": [10.5, 10.5, 29.0], "elements": "Si O O O O Si Si O O O Si O Si O O Si Si O Si Si O O O O O O O Si O O Si O O O O O O O Si O Si Si O O Si O Si O O O O Si O O O O Si O O O Si O O Si O O Si O O Si Si Si O Hf Hf O O O O O O O O Hf O Hf O O O O O Hf O Hf O Hf O O O O O Hf Hf O O Hf Hf O O O O O Hf Hf O O O O Hf Hf O O O O Hf Hf O O O O Hf Hf O O Hf Hf O Hf Hf O O O Hf O O O O Sr O O Pr Pr O O Pr Pr Pr O Pr O O Sr O", "tags": "0000010110110111001010101011001011000011011001010110110111100001101001002212221211111122212121211221211122121112221111221221121112222221122122111111111111111111111", "positions_angstrom": [[2.89, 8.423, 5.673], [7.888, 6.806, 6.021], [8.286, 2.009, 6.999], [9.665, 8.575, 5.525], [4.387, 8.602, 5.097], [2.237, 3.191, 14.222], [6.776, 9.222, 8.554], [2.581, 5.585, 10.116], [4.301, 3.728, 9.479], [8.072, 8.752, 7.69], [2.003, 1.77, 11.658], [9.735, 4.585, 10.647], [1.938, 3.24, 6.74], [7.094, 0.156, 9.171], [0.666, 8.584, 12.041], [9.052, 5.761, 9.818], [1.843, 8.073, 8.214], [3.144, 2.26, 6.26], [0.268, 8.464, 10.519], [1.388, 6.0, 6.215], [6.49, 3.714, 15.18], [4.971, 0.527, 5.508], [9.819, 7.144, 13.915], [1.742, 9.541, 5.315], [6.251, -0.019, 11.751], [8.966, 5.626, 8.209], [10.028, 7.075, 10.149], [4.48, 6.336, 18.446], [0.643, 9.047, 7.673], [0.4, 2.81, 6.436], [9.96, 0.741, 9.973], [2.182, 4.626, 5.977], [6.371, 8.268, 9.794], [10.188, 3.958, 17.676], [7.006, 9.18, 5.262], [5.868, 2.868, 5.952], [1.496, 6.551, 7.746], [10.315, 5.756, 5.917], [7.895, 2.917, 14.851], [7.534, 6.017, 10.356], [8.16, 8.385, 6.096], [7.001, 0.822, 10.632], [1.82, 2.625, 15.67], [10.125, 0.452, 6.045], [8.85, 5.644, 6.586], [6.11, 2.181, 10.457], [0.329, 9.528, 6.135], [1.802, 8.393, 9.8], [4.987, 1.571, 8.011], [8.603, 1.299, 10.737], [5.211, 6.142, 19.882], [9.874, 1.693, 7.017], [0.628, 1.174, 10.995], [7.921, 7.915, 12.081], [2.157, 7.042, 5.237], [5.407, 7.012, 11.814], [6.811, 7.282, 11.058], [2.208, 3.194, 10.922], [2.533, 9.933, 17.239], [5.635, 9.435, 7.427], [4.702, 1.822, 6.419], [6.578, 3.609, 8.313], [3.113, 8.473, 7.29], [8.188, 7.515, 13.668], [9.843, 9.648, 9.968], [1.97, 3.516, 8.325], [2.74, 4.095, 9.65], [10.328, 1.296, 8.502], [8.047, 4.34, 6.122], [5.464, 2.738, 9.076], [7.188, 3.207, 6.844], [5.518, 9.542, 5.814], [3.399, 2.17, 21.722], [10.398, 0.7, 23.115], [3.454, 9.928, 19.395], [6.894, 2.17, 21.726], [5.143, 4.657, 23.491], [5.149, 7.098, 23.542], [0.364, 6.504, 18.346], [5.15, 9.907, 23.488], [5.11, 0.159, 18.256], [5.835, 0.828, 15.757], [3.925, 2.581, 17.432], [8.918, 2.431, 18.094], [3.821, 7.731, 17.875], [10.336, 4.872, 19.471], [10.395, 4.698, 21.534], [10.393, 7.421, 21.729], [10.404, 9.949, 21.53], [7.504, 1.017, 18.555], [1.651, 9.904, 23.485], [6.807, 5.606, 15.827], [3.396, 4.698, 21.536], [3.38, 3.433, 19.229], [10.396, 2.172, 21.728], [8.828, 7.572, 18.198], [1.483, 3.694, 19.854], [3.396, 7.419, 21.732], [8.644, 4.657, 23.49], [5.168, 6.686, 15.287], [6.901, 7.417, 21.723], [1.899, 1.313, 17.255], [1.56, 8.059, 17.718], [3.33, 5.195, 18.274], [1.65, 1.846, 23.538], [3.399, 0.7, 23.113], [5.81, 1.885, 17.402], [8.642, 7.102, 23.549], [8.458, 8.676, 19.85], [3.81, 3.234, 13.813], [8.789, 3.423, 19.873], [3.402, 9.944, 21.531], [6.897, 5.951, 23.118], [8.645, 3.287, 22.017], [5.275, 3.297, 19.841], [8.306, 1.988, 16.128], [5.137, 8.899, 19.96], [1.909, 8.677, 19.652], [6.895, 0.702, 23.117], [8.646, 8.537, 22.014], [9.129, 3.926, 14.571], [1.644, 4.654, 23.49], [8.65, 9.91, 23.482], [7.095, 3.568, 17.82], [1.018, 8.267, 14.069], [1.646, 8.535, 22.014], [10.203, 8.818, 17.41], [8.526, 6.322, 16.548], [7.261, 8.796, 17.545], [5.144, 1.85, 23.544], [5.146, 3.29, 22.016], [5.149, 8.535, 22.015], [1.64, 7.096, 23.544], [6.897, 9.947, 21.533], [10.392, 5.95, 23.12], [6.738, 4.855, 19.437], [7.366, 6.15, 13.943], [1.647, 3.288, 22.014], [3.394, 5.949, 23.121], [8.476, 5.929, 19.373], [8.644, 1.85, 23.544], [6.898, 4.695, 21.535], [6.842, 9.79, 19.356], [0.436, 9.947, 14.739], [1.428, 2.234, 13.129], [5.881, 5.897, 17.642], [2.62, 1.323, 19.152], [9.528, 2.925, 12.34], [1.51, 7.295, 15.794], [1.711, 4.728, 14.011], [3.992, 9.01, 11.872], [5.162, 9.002, 16.065], [4.42, 9.706, 13.95], [7.73, 8.728, 14.634], [4.259, 5.729, 13.501], [0.099, 5.304, 15.832], [9.0, 10.194, 15.93], [2.749, 7.414, 13.124], [5.298, 1.334, 13.536], [-0.026, 1.18, 17.591], [3.245, 0.791, 11.73], [1.058, 5.784, 11.811], [7.632, 1.988, 13.555]]}, "notes_on_the_results": {"known_limit": "Where our DFT code holds a lanthanide's 4f shell in the core, it uses pslibrary's PAW files with an added f projector. That projector was set by agreement with VASP, so a repeat in VASP isn't wholly independent. "}, "run_times": ["melt and quench of 2 cells with the learned potential PET-MAD, 64 runs (163 atoms): 2,326 to 5,967 s each on 4 vCPUs (AMD EPYC, Intel Xeon).", "r²SCAN relaxation in our DFT code, 128 runs (163 atoms): 181 to 1,067 s each on 16 vCPUs (AMD EPYC, Intel Xeon).", "HSE06 single point in our DFT code, 4 runs (163 atoms): 485 to 1,467 s each on 16 vCPUs (AMD EPYC, Intel Xeon)."]}